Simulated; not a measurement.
{"formula": "Ba2AgAl4Si3", "space_group": "P-4m2", "property": "plasma frequency and Fermi velocity", "method": {"name": "r²SCAN", "program": "The DFT code and BoltzTraP2 26.3.1", "known_error": "In our tests on 28 metals, its plasma frequencies missed the measured ones by 13% in the median and were mostly too high, most of all in the magnets Fe and FeSn, at 1.7 and 2.6 times the measured."}, "notes": ["BoltzTraP2 interpolated the bands from 1507 irreducible k-points. The sums over the Fermi surface are at 300 K, without spin–orbit coupling. The plasma frequency is Drude's, unscreened. All electrons are taken to have one mean free path λ, which isn't calculated. Correlations that make electrons heavier are left out."], "structure": {"cell": {"a": 4.577, "c": 10.527}, "sites": [["Ba", "2g", 0, 0.5, 0.2482], ["Ag", "1a", 0, 0, 0], ["Al", "1c", 0.5, 0.5, 0.5], ["Al", "1d", 0, 0, 0.5], ["Al", "2g", 0, 0.5, 0.8759], ["Si", "1b", 0.5, 0.5, 0], ["Si", "2g", 0, 0.5, 0.6215]], "relaxed_in": "r²SCAN", "starting_structure": "a calculated one from the Alexandria database"}, "values": {"plasma_frequency_eV": 3.68, "rms_fermi_velocity_1e5_m_per_s": 6.03, "resistivity_times_mean_free_path_1e-16_ohm_m2": 25.0, "lowest_plasma_frequency_eV": 1.48, "highest_plasma_frequency_eV": 4.38, "resistivity_times_mean_free_path_along_best_axis_1e-16_ohm_m2": 18.1, "resistivity_times_mean_free_path_along_worst_axis_1e-16_ohm_m2": 104}, "ground_state": {"method": "r²SCAN", "program": "dft", "energy_above_hull_meV_per_atom": 91, "magnetic_order": "none"}, "notes_on_the_results": {"notes": ["The plasma frequency is 4.38 eV in the ab plane and 1.48 along c, with a root mean square of 3.68. On their own k-mesh, these sums have 0.31 states per eV and atom at the Fermi level.", "The resistivity times λ is 18.1 × 10⁻¹⁶ Ω m² in the ab plane and 104 along c, with a harmonic mean of 25.0."]}, "run_times": {"this_property": ["r²SCAN single point with band energies (10 atoms, 196 k-points, bands at 42 k-points): 18 s on 4 vCPUs (AMD EPYC).", "r²SCAN single point with band energies, 8 runs (10 atoms, 196 k-points): from 8 s (bands at 105 k-points) to 29 s (bands at 1,507 k-points) on 16 vCPUs, summing to 2.1 min.", "BoltzTraP2, band interpolation and Boltzmann transport, 5 runs (10 atoms, 5 bands): from 3 s (42 irreducible k-points) to 15 s (1,507 irreducible k-points) on 4 vCPUs (Intel Xeon), summing to 33 s.", "Together these used 38 vCPU-minutes."]}}